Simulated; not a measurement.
{"formula": "ScVTe2O8", "space_group": "P2_1/c", "property": "point defect", "of": {"defect": "V on Te's site", "site": ["Te", "4e", 0.3505, 0.7389, 0.2798]}, "method": {"name": "r²SCAN+rVV10 supercell at one k-point, searched from several starting structures in PBEsol, relaxed in VASP, given its energies by single points in our DFT code, corrected for its size, and set against HSE06's band edges", "program": "VASP 6.6.1 for the supercells' structures, with our DFT code for their energies, our DFT code for the band edges and the permittivity, and pydefect 0.10.1 for the correction", "known_error": "This sort of defect wasn't checked systematically, but donors' levels deeper than 0.1 eV were 0.4 eV from measured ones on average, and anion vacancies' 0.6 eV; formation energies were 0.5 eV off for Schottky and Frenkel pairs, nearly all in halides, and a like calculation of neutral oxygen vacancies was 0.8 eV off. All those tests but the oxygen vacancies' had VASP's energies for the supercells, and not our DFT code's. The cells weren't relaxed again in our DFT code, which would usually change the energies only slightly. A capture's relaxation and emission peak are more sensitive to that."}, "notes": ["Charges from +1 to −1 were calculated, in a supercell of 96 atoms whose images lie 9.3 Å apart. There, at one mean-value k-point, away from Γ, VASP relaxed 14 defect structures with PBEsol, and then, with r²SCAN+rVV10, the best at each charge that the defect held. A relaxation stops, often at its first step in the second functional, once it is predicted to gain under 4 meV more in the first or 8 meV in the second, and that gain is counted. One that runs out of steps may have up to 50 meV left. The size correction (after Kumagai and Oba) uses a static permittivity of 14 to 26 by axis. Of two sites it is on the one that is lowest at a charge of +1, by 0.11 eV in PBEsol. Its other charges were started only there, and on another site its levels may differ.", "Where V has a partly filled d or f shell, its levels are less sure, since r²SCAN misplaces such a shell.", "Only the nearest neighbours are listed, so longer bonds may be left out. In such a compound of V, HSE06's gap may be too wide as well as too narrow, and the levels' depths err with it. The edges' error also passes into the formation energies of charged states, and of those with a shallow or localised carrier.", "The remaining notes are on the crystal's structure and ground state.", "In our tests on thirteen oxides of pentavalent V, the gap in r²SCAN was from 13% narrower than the measured one to 30% wider, and more often wider."], "caution": "Some of these results are doubtful; see the notes after them.", "structure": {"cell": {"a": 7.786, "b": 5.072, "c": 17.851, "beta": 112.03}, "sites": [["Sc", "4e", 0.0205, 0.2278, 0.1745], ["V", "4e", 0.2891, 0.2091, 0.4273], ["Te", "4e", 0.2059, 0.6551, 0.0663], ["Te", "4e", 0.3505, 0.7389, 0.2798], ["O", "4e", 0.0309, 0.0986, 0.5708], ["O", "4e", 0.1043, 0.0877, 0.904], ["O", "4e", 0.1152, 0.5641, 0.2521], ["O", "4e", 0.2426, 0.5656, 0.8614], ["O", "4e", 0.2621, 0.0359, 0.2156], ["O", "4e", 0.3424, 0.0926, 0.5295], ["O", "4e", 0.3633, 0.5705, 0.1763], ["O", "4e", 0.46, 0.1262, 0.919]], "relaxed_in": "r²SCAN+rVV10", "starting_structure": "a calculated one from the Materials Project"}, "values": {"host_band_gap_eV": 4.0, "stable_charges": [1, 0, -1], "transition_levels": [{"charges": "+1/0", "above_valence_band_eV": 2.06, "below_conduction_band_eV": 1.94}, {"charges": "0/-1", "above_valence_band_eV": 3.1, "below_conduction_band_eV": 0.9}], "formation_energy_with_fermi_level_at_valence_band_top_eV": {"+1": -0.53, "0": 1.53, "-1": 4.62}, "formation_energy_with_fermi_level_in_mid_gap_eV": 1.47, "growth_for_these_energies": {"favours_the_defect": "most", "chemical_potentials_from_elements_at_0_K_eV": {"V": -4.72, "Te": 0.0}, "in_equilibrium_with": ["solid ScVO₄ from the Materials Project", "solid VO(TeO₃) from the Materials Project"]}, "opposite_growth": {"chemical_potentials_from_elements_at_0_K_eV": {"V": -5.92, "Te": -0.86}, "in_equilibrium_with": ["solid TeO₂ from the Materials Project", "solid Sc₂TeO₆ from the Materials Project"], "adds_to_formation_energy_eV": 0.34}, "unpaired_electrons": {"+1": 0, "0": 1, "-1": 2}, "capture_of_a_carrier": {"charge_before": 0, "captures": "hole", "zero_phonon_line_eV": 2.06, "relaxation_energy_eV": 0.95, "mean_phonon_energy_meV": 70, "huang_rhys_factor": null, "classical_barrier_to_nonradiative_capture_eV": 0.32, "emission_peak_if_radiative_eV": 1.11, "emission_width_at_300_K_eV": 0.65}}, "ground_state": {"method": "r²SCAN+rVV10", "program": "our DFT code", "energy_above_hull_meV_per_atom": 0, "magnetic_order": "none"}, "notes_on_the_results": {"notes": ["Aligned by the mean electrostatic potential, HSE06's valence-band top lies 0.52 eV below r²SCAN+rVV10's, and its conduction-band bottom 0.50 eV above r²SCAN+rVV10's, whose gap is 2.97 eV with the supercell's settings. These values leave out spin–orbit coupling, which hardly changes the ground state's gap. Unless it is said below, a deep level stays put while those edges move, so its depth changes by that edge's shift.", "The formation energies and levels are from single points in our DFT code with r²SCAN+rVV10, at the same k-point, on the structures that VASP relaxed: the perfect cell's and the defect's at charges of +1, 0 and −1. The elements' energies are our DFT code's too, as the chemical potentials are. The structures, the spins, the orbitals that decide which states count and the relaxation that follows a capture are VASP's. So are r²SCAN's own gap and band edges above, and the energy by which the perfect crystal traps a carrier, which therefore compares only roughly with the energies here.", "At a charge of +1, it has 5 O at 1.65 to 2.12 Å, where Te had 4 O at 1.86 to 2.17 Å, and lies 0.4 Å off the site. At a charge of 0, with one unpaired electron and 89% of the atoms' spin on one V, it has 4 O at 1.68 to 2.03 Å, where Te had 4 O at 1.86 to 2.17 Å, and lies 0.4 Å off the site. At a charge of −1, with two unpaired electrons and 87% of the atoms' spin on one V, it has 4 O at 1.80 to 2.10 Å, where Te had 4 O at 1.86 to 2.17 Å.", "At a charge of 0 the defect can capture a hole from the valence-band top, which frees 2.06 eV. The atoms then move, by 5.8 amu^½ Å in mass-weighted distance, and give 0.95 eV to phonons, so the emission peaks at 1.11 eV. Of that relaxation, 0.26 eV is the correction for the cell's size, mostly for the ions' polarisation beyond it. The motion and its forces are only those within the cell. By the forces that set off that motion, the phonons' mean energy is 70 meV, and so the Huang–Rhys factor is 14. That makes the band 0.61 eV wide at half its height in the cold, and 0.65 eV at 300 K. The two states' parabolas cross 0.32 eV up, which is the classical barrier to capture without light. Any error in HSE06's gap passes into these energies. Stiff modes rule the phonons' mean energy, and far softer ones the atoms' motion, so that Huang–Rhys factor can't be trusted. This isn't the light of a transition within V's own d or f shells, which wasn't calculated. The hole is taken from its band's edge, though by this method it first traps itself in this crystal, by 0.57 eV, which would lower the zero-phonon line by as much. In our tests in GaN, this method's emission peaks were 0.15 to 0.9 eV too low.", "O₂ is taken as no richer than at 1000 K and 1 bar, and all else is at 0 K. With the Fermi level less than 0.53 eV above the valence-band top its energy is below zero, so it would form until it had pushed the Fermi level back."]}, "run_times": {"this_property": ["Our DFT code, r²SCAN single point, 2 runs (48 atoms): 14 s (18 k-points) and 27 s (70 k-points) on 16 vCPUs (AMD EPYC).", "Our DFT code, r²SCAN single point with band energies, 3 runs (48 atoms, 18 k-points): from 30 s (bands at 42 k-points) to 32 s (bands at 33 k-points) on 16 vCPUs (AMD EPYC), summing to 92 s.", "Our DFT code, HSE06 single point with band energies (48 atoms, 8 k-points, bands at 4 k-points): 4.1 min on 16 vCPUs (AMD EPYC).", "Our DFT code, r²SCAN single point with band energies (48 atoms, 32 k-points, bands at 4 k-points): 28 s on 16 vCPUs (Intel Xeon).", "Our DFT code, r²SCAN DFPT Γ-point phonons, permittivity and Born charges with their ground state (48 atoms, 18 k-points, further k-points of its own for the field's response): 5.2 min on 16 vCPUs (Intel Xeon).", "pydefect, finite-size charge corrections, 14 runs: 2 to 3 s each on 4 vCPUs (AMD EPYC), summing to 37 s.", "Our DFT code, r²SCAN+rVV10 single point, 4 runs (96 atoms, 1 k-point): from 58 s (charged cell) to 4.3 min (spin-polarised) on 4 vCPUs (Intel Xeon), summing to 8.7 min.", "Our DFT code, r²SCAN+rVV10 single point with band energies (48 atoms, 32 k-points, bands at 4 k-points): 51 s on 4 vCPUs (Intel Xeon).", "Its runs, timed or not, include those on the perfect crystal, and any on an element, but not those behind its hull of competing phases."]}}